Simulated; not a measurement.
{"formula": "Al2Si4O10(O2)", "space_group": "P-1", "property": "Seebeck coefficient against doping and temperature", "of": {"carriers": "electrons"}, "method": {"name": "Boltzmann equation at a constant relaxation time, on HSE06's bands with spin–orbit coupling, as our own script fitted them to its levels and r²SCAN's", "program": "The DFT code and BoltzTraP2 26.3.1", "known_error": "In our only tests with gaps over 1 eV in r²SCAN, on three oxides and TiCoSb, whose gaps reach 2.2 eV, it fell short of all 14 measured coefficients, typically by a third. Our checks add no k-points between the lines that a note describes, so a value can occasionally be off by several times what they show, above all where many bands cross near an edge, as in a supercell."}, "notes": ["Each mass is that of one parabolic band with as many electrons and the same conductivity or Seebeck coefficient.", "The values without an axis are for grains of all orientations side by side. In so low a symmetry the axes are the conductivity's principal ones, which are found anew at each doping and temperature.", "While one sign of carrier conducts, the coefficient depends on how the relaxation time changes with energy, and not on its length. The second set of values has scattering in proportion to the density of states, which in doped crystals missed measurements by more, nearly always falling short, and sometimes had the wrong sign.", "The highest power factor is sought among the dopings of 10¹⁷ to 10²¹ per cm³ that give the coefficient the carriers' own sign, and leave the Fermi level within 0.5 eV of the gap.", "Doping only moves the Fermi level in the static crystal's bands, which is crude at 10²¹ per cm³. Phonon drag and polarons are left out, and whether the crystal can be so doped or so heated isn't calculated.", "The remaining notes are on the crystal's structure and ground state.", "The gap in r²SCAN+rVV10 is typically 20 to 30% too narrow, by our tests."], "caution": "Some of these results are doubtful; see the notes after them.", "structure": {"cell": {"a": 5.214, "b": 5.222, "c": 9.274, "alpha": 85.96, "beta": 79.53, "gamma": 60.08}, "sites": [["Al", "2i", 0.1857, 0.1854, -0.0002], ["Si", "2i", 0.2394, 0.5065, 0.7033], ["Si", "2i", 0.4151, 0.1499, 0.2978], ["O", "2i", 0.0569, 0.9217, 0.072], ["O", "2i", 0.0624, 0.2839, 0.3643], ["O", "2i", 0.1394, 0.4959, 0.8802], ["O", "2i", 0.3937, 0.174, 0.6367], ["O", "2i", 0.4724, 0.6288, 0.6655], ["O", "2i", 0.4591, 0.1028, 0.1205]], "relaxed_in": "r²SCAN+rVV10", "starting_structure": "a calculated one from the Alexandria database"}, "values": {"net_doping_per_cm3": [1e+18, 1e+19, 1e+20, 1e+21], "seebeck_coefficient_microvolt_per_K": {"300 K": [-643, -444, -250, -74], "600 K": [-714, -516, -318, -119], "900 K": [-741, -543, -344, -140]}, "seebeck_coefficient_with_scattering_by_density_of_states_microvolt_per_K": {"300 K": [-584, -386, -191, -14], "600 K": [-670, -472, -273, -74], "900 K": [-708, -510, -311, -107]}, "seebeck_coefficient_by_axis_microvolt_per_K": {"best conducting": {"300 K": [-651, -454, -264, -93], "600 K": [-728, -530, -332, -133], "900 K": [-751, -553, -354, -150]}, "second": {"300 K": [-632, -433, -234, -59], "600 K": [-701, -503, -305, -109], "900 K": [-733, -535, -336, -133]}, "third": {"300 K": [-646, -448, -252, -53], "600 K": [-705, -506, -307, -99], "900 K": [-729, -530, -331, -123]}}, "conductivity_over_relaxation_time_1e18_per_ohm_m_s": {"300 K": [0.0053, 0.052, 0.5, 3.1], "600 K": [0.0023, 0.023, 0.22, 1.7], "900 K": [0.0013, 0.013, 0.13, 1.0]}, "conductivity_over_relaxation_time_by_axis_1e18_per_ohm_m_s": {"best conducting": {"300 K": [0.0065, 0.065, 0.62, 4.4], "600 K": [0.0032, 0.032, 0.31, 2.5], "900 K": [0.002, 0.02, 0.19, 1.6]}, "second": {"300 K": [0.0063, 0.063, 0.58, 3.1], "600 K": [0.0024, 0.024, 0.23, 1.6], "900 K": [0.0013, 0.013, 0.13, 1.0]}, "third": {"300 K": [0.003, 0.03, 0.28, 1.7], "600 K": [0.0013, 0.013, 0.12, 0.86], "900 K": [0.0007, 0.007, 0.068, 0.52]}}, "fermi_level_above_the_conduction_band_bottom_eV": {"300 K": [-0.14, -0.08, -0.02, 0.06], "600 K": [-0.35, -0.23, -0.11, 0.02], "900 K": [-0.58, -0.4, -0.22, -0.03]}, "conductivity_mass_in_electron_masses": {"300 K": [5.3, 5.4, 5.7, 9.2], "600 K": [12, 12, 13, 17], "900 K": [21, 21, 22, 27]}, "seebeck_mass_in_electron_masses": {"300 K": [3.2, 3.2, 3.1, 2.6], "600 K": [2.8, 2.8, 2.7, 2.2], "900 K": [2.3, 2.3, 2.2, 1.9]}, "highest_power_factor_over_relaxation_time_1e10_W_per_m_K2_s": {"300 K": 3.5, "600 K": 3.2, "900 K": 2.4}, "doping_at_that_power_factor_per_cm3": {"300 K": 2e+20, "600 K": 4e+20, "900 K": 5e+20}, "seebeck_coefficient_at_that_power_factor_microvolt_per_K": {"300 K": -182, "600 K": -199, "900 K": -203}, "gap_of_these_bands_eV": 5.7}, "ground_state": {"method": "r²SCAN+rVV10", "program": "dft", "energy_above_hull_meV_per_atom": 82, "magnetic_order": "none"}, "notes_on_the_results": {"notes": ["The electrons are so heavy that they may hop rather than move in bands, which the calculation assumes.", "The bands are r²SCAN's, corrected by a fit to HSE06's own levels at 46 k-points. Near the edges the fit misses a point that is left out of it by about 1 meV, on average.", "The bands have a gap of 5.70 eV, against a gap of 3.89 eV in r²SCAN with spin–orbit coupling.", "Within 0.3 eV of their bottom, the conduction bands have minima at the zone-boundary point k = (0, 0, 0.5) (one valley). Here k is in the reciprocal axes of the conventional cell. Valleys with a barrier of under 15 meV between them count as one. Where two bands cross, the interpolation can make the crossing look like a valley.", "The sums count the calculated bands' states within 1.2 eV of the band edges, with BoltzTraP2's limit on the Fermi function's argument (fd._FD_XMAX) set to 60. For the second set, our script finds the mean squared velocity at each energy in bins of 0.005 meV, on up to eight randomly shifted k-meshes.", "BoltzTraP2 interpolated the bands from 393 k-points that symmetry leaves distinct, and misses further points near the edges by about 1 meV. The crystal's lattice planes lie up to 9.1 Å apart, so each k-point near a band edge was put on a line of 16 across the zone, at right angles to those planes. As a check, the sums were repeated with lines of half as many, and with a Fourier series that is smoother from one line to the next, each time with other random shifts. That changes the given tables of Seebeck coefficients and conductivities by 1% or less, with a coefficient's size taken as at least 86 μV/K and at most 500."]}, "run_times": {"this_property": ["r²SCAN single point, 2 runs (18 atoms): 10 s (60 k-points) and 23 s (196 k-points) on 4 vCPUs (Intel Xeon 6975P-C).", "r²SCAN single point with band energies, 2 runs (18 atoms, 60 k-points): 9 s (bands at 22 k-points) and 62 s (bands at 133 k-points) on 4 vCPUs (AMD EPYC).", "r²SCAN+SOC single point with band energies, 4 runs (18 atoms, 60 k-points): from 14 s (bands at 14 k-points) to 38 s (bands at 99 k-points) on 16 vCPUs (AMD EPYC), summing to 86 s.", "Gaussian-process model of a hybrid's correction to the bands, 3 runs: 1 to 2 s each on 4 vCPUs (AMD EPYC), summing to 4 s.", "HSE06+SOC single point with band energies, 2 runs (18 atoms, 24 k-points, light settings): 80 s (bands at 14 k-points) and 86 s (bands at 18 k-points) on 16 vCPUs (AMD EPYC).", "r²SCAN+SOC single point with band energies, 2 runs (18 atoms, 60 k-points, bands at 150 k-points): 39 to 61 s each on 16 vCPUs (Intel Xeon).", "BoltzTraP2, band interpolation and Boltzmann transport, 3 runs (18 atoms, 3 bands): from 12 s (197 irreducible k-points) to 15 s (393 irreducible k-points) on 4 vCPUs (AMD EPYC), summing to 41 s.", "BoltzTraP2, band interpolation and search for valleys (18 atoms, 3 bands, 99 irreducible k-points): 3 s on 4 vCPUs (AMD EPYC).", "Together these used 1.7 vCPU-hours."]}}